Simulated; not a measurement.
{"formula": "Ti3GeC2", "space_group": "P6_3/mmc", "property": "the elastic constants, and the bulk, shear and Young's moduli", "method": {"name": "small strains, starting from the crystal as relaxed in r²SCAN+D3", "program": "our DFT code", "run_in": "r²SCAN+D3", "as_run": ["Our DFT code strained the relaxed crystal, in r²SCAN+D3."], "in_general": "The cell is strained slightly along each independent direction, its atoms are relaxed, and the elastic constants are read from the stresses, in the ground state's own method and magnetic order. The moduli are Hill's means for a dense polycrystal at 0 K. They say how a perfect crystal gives at first, and nothing of when it yields or breaks. Our DFT code, VASP or ABINIT gives the forces and stresses, and our own scripts fit the constants to them. Outside our DFT code they also relax the atoms, and they correct VASP's stress for its cutoff."}, "notes": ["Our DFT code strained the relaxed crystal, in r²SCAN+D3."], "structure": {"cell": {"a": 3.075, "c": 17.709}, "sites": [["Ti", "2a", 0, 0, 0], ["Ti", "4f", "1/3", "2/3", 0.1332], ["Ge", "2b", 0, 0, 0.25], ["C", "4f", "1/3", "2/3", 0.5721]], "relaxed_in": "r²SCAN+D3", "starting_structure": "a calculated one from the Materials Project"}, "values": {"bulk_modulus_in_GPa": 195, "shear_modulus_in_GPa": 144, "Young's_modulus_in_GPa": 346}, "notes_on_the_results": {"notes": ["Elastic constants in GPa (atoms relaxed under strains of about 2%, x along a and y in the plane of a and b): C₁₁ = 389, C₁₂ = 99.7, C₁₃ = 104, C₃₃ = 365, C₄₄ = 148.", "A polycrystal, by Hill's mean: bulk modulus 195 GPa, shear modulus 144 GPa, Young's modulus 346 GPa, Poisson's ratio 0.20."]}, "run_times": {"this_calculation": ["Our DFT code, r²SCAN+D3 relaxation in a fixed cell for the elastic constants, 4 runs (12 atoms, 1,936 k-points): from 25 s (5 steps) to 90 s (6 steps) on 16 vCPUs (AMD EPYC), summing to 4.1 min."]}}